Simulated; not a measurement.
{"formula": "Rb2Hg(SeO3)2", "space_group": "R-3m", "property": "spin–orbit splittings at the band edges", "method": {"name": "r²SCAN with spin–orbit coupling", "program": "dft", "known_error": "In our tests on 11 semiconductors with no atom heavier than tellurium, r²SCAN's split-off energies were typically 5% under the measured ones (in Carrier and Wei, arXiv:cond-mat/0403409), while its gaps are usually too narrow, and its spin splittings have had only one test against measurement (Sakano et al., arXiv:1205.3005)."}, "notes": ["The bands, and so the gap, were made self-consistent with spin–orbit coupling, with no atom moved.", "The crystal has an inversion, which with time reversal keeps every level twofold, so no band's spins are split.", "Coordinates of k are in the reciprocal axes of the conventional cell.", "The remaining notes are on the crystal's structure and ground state.", "The gap in r²SCAN is typically 20 to 30% too narrow, by our tests."], "structure": {"cell": {"a": 5.799, "c": 19.912}, "sites": [["Rb", "6c", 0, 0, 0.1975], ["Hg", "3a", 0, 0, 0], ["Se", "6c", 0, 0, 0.3764], ["O", "18h", 0.1532, 0.8468, 0.587]], "relaxed_in": "r²SCAN", "starting_structure": "a calculated one, made by putting other elements into a structure from the Materials Project or the Crystallography Open Database and relaxing it with the learned potential PET-OMat"}, "values": {"r²SCAN_gap_without_the_coupling_eV": 2.6, "r²SCAN_gap_with_the_coupling_eV": 2.55, "valence_top_at": "near k = (0, 0.46, 0.92)", "conduction_bottom_at": "Γ", "valence_spin_splitting_meV": 0, "valence_spin_splitting_coefficient_α_eV_Å": 0, "conduction_spin_splitting_meV": 0, "conduction_spin_splitting_coefficient_α_eV_Å": 0}, "ground_state": {"method": "r²SCAN", "program": "dft", "energy_above_hull_meV_per_atom": 10, "magnetic_order": "none"}, "notes_on_the_results": {"notes": ["Without the coupling, the valence edge at the zone-boundary point k = (0, 0.5, 1) has three levels within 289 meV. With it, the second pair of levels there lies 247 meV lower than the first, and the third 326 meV lower. The closest fit to one threefold level has a split-off energy of 143 meV. That doesn't count as a value, since the fit misses one of the levels by 24 meV.", "Without the coupling, the conduction edge isn't a threefold level that lies clear of the other bands, so it gets no split-off energy."]}, "run_times": {"this_property": ["r²SCAN+SOC single point with band energies (11 atoms, 4×4×4 k-mesh, with a search for the band edges over many further k-points): 6 s on 16 vCPUs (Intel Xeon)."]}}